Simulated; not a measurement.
{"formula": "TiAu4", "space_group": "Immm", "property": "orbital make-up of the electronic states", "method": {"name": "r²SCAN, with Löwdin's projections of the states", "program": "our DFT code", "known_error": "In our tests on 61 crystals, our DFT code and VASP agreed within 0.05 eV on a centre and 1 point on a share nine times in ten, but another choice of orbitals often changes a share by 10 to 60% of itself, and typically moves a centre by 0.1 eV, or by 0.3 for an early metal's d and 0.7 for a metal's p."}, "notes": ["Our DFT code projects the states on free atoms' orbitals, made orthogonal by Löwdin's method, and our own script averages over energy, so counts and shares are approximate.", "A shell's centre is the mean energy of the middle 80% of its filled states, over all its element's atoms, and its marks are the means around their 10% and 90% points. Its count includes its share of the bonds, so a formally empty shell has one too.", "Energies are from the Fermi level, and states are counted down to −12 eV, or −17 for Ti 3d. A shell may have gaps between its marks, so its centre is a mean and needn't be a level. Weight in a distant band can pull a mark far out, and the centre too.", "Densities of states are of both spins, and are converged to about 5%, except beside narrow peaks and in dips. Those at the Fermi level are averaged over about 0.1 eV, so beside a steep edge they take in its tail.", "The rest of the states lies in shells that aren't named, such as most elements' outer s, or in no orbital, as between the atoms. Most metals' empty p shells aren't projected on, so their neighbours' counts and shares take in part of that weight.", "These states are calculated without spin–orbit coupling, which would split Au 5d.", "The remaining notes are on the crystal's structure and ground state.", "r²SCAN can give a metal moments that are too large, or that the real one lacks, and can choose the wrong order."], "caution": "The crystal's structure or ground state is in some doubt; see the notes after the results.", "values": {"filled_shells": {"Ti 3d": {"electrons_per_atom": 2.9, "centre_eV": -2.12, "lower_mark_eV": -6.1, "upper_mark_eV": -0.2}, "Au 5d": {"electrons_per_atom": 9.7, "centre_eV": -4.79, "lower_mark_eV": -6.6, "upper_mark_eV": -2.8}}, "states_at_the_fermi_level_per_eV_per_atom": 0.44, "mean_states_per_eV_per_atom_in_ranges_from_the_fermi_level": {"−1.5 to 0 eV": 0.41, "−0.3 to 0 eV": 0.45, "0 to 0.3 eV": 0.45, "0 to 1.5 eV": 0.78}, "shares_at_the_fermi_level_percent": {"Ti 3d": 59, "Au 5d": 14, "the rest": 27}, "states_at_the_fermi_level_per_eV_per_atom_of_its_element": {"Ti 3d": 1.31, "Au 5d": 0.077}}, "structure": {"cell": {"a": 3.178, "b": 3.785, "c": 14.343}, "sites": [["Ti", "2a", 0, 0, 0], ["Au", "4i", 0, 0, 0.1973], ["Au", "4i", 0, 0, 0.4033]], "relaxed_in": "r²SCAN", "starting_structure": "a calculated one from the Alexandria database"}, "ground_state": {"method": "r²SCAN", "program": "our DFT code", "energy_above_hull_meV_per_atom": 30, "magnetic_order": "ferromagnetic", "kind_of_order_is_decided_in_this_method": false}, "notes_on_the_results": {"notes": ["Within 1.5 eV of the Fermi level the density of states, per eV and atom and averaged over about 0.1 eV, is highest (1.21) at +1.35 eV. Within 1.5 eV of the Fermi level it is lowest (0.36) at −1.45 eV.", "The remaining notes are on the crystal's structure and ground state.", "The crystal lies 30 meV per atom above another structure of this formula, one from the Materials Project in space group I4/m.", "The magnetic order is undecided, since the lowest states are too close to rank with confidence."]}, "run_times": {"this_property": ["Our DFT code, r²SCAN single point with density of states (5 atoms, 11×11×11 k-mesh, 21×21×21 k-mesh for the density of states, spin-polarised): 86 s on 16 vCPUs (Intel Xeon)."]}}